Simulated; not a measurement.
{"formula": "PaCl5", "space_group": "C2/c", "property": "refractive index and optical absorption", "method": {"name": "r²SCAN+rVV10 by independent particles, moved to HSE06's gap, without excitons, local fields, phonons or spin–orbit coupling", "program": "dft", "known_error": "In our tests on 54 crystals with direct gaps over 1.2 eV, it missed the refractive index measured below the gap by 3% on average, while Abbe numbers were about a quarter too high, and absorption near the edge was often only half the measured."}, "notes": ["The onsets share the error of HSE06's gap. In our three tests on gaps that end in an empty f level, HSE06 without spin–orbit coupling lay 0 to 1.1 eV above the measured optical gap.", "Coordinates of k are in the reciprocal axes of the conventional cell.", "The remaining notes are on the crystal's structure and ground state.", "Few compounds of Pa have been made, so a missing competing phase is likelier than usual.", "Where empty 5f levels set the gap, that in r²SCAN+rVV10 can be far narrower than a hybrid functional's, and we haven't tested it against measurement.", "With spin–orbit coupling a gap in r²SCAN+rVV10 is usually too narrow, so it needn't be nearer the real one than the gap without."], "caution": "Some of these results are doubtful; see the notes after them.", "structure": {"cell": {"a": 7.883, "b": 11.307, "c": 8.41, "beta": 106.9}, "sites": [["Pa", "4e", 0, 0.0727, 0.25], ["Cl", "4e", 0, 0.2939, 0.25], ["Cl", "8f", 0.0097, 0.131, 0.9374], ["Cl", "8f", 0.1717, 0.4326, 0.6573]], "relaxed_in": "r²SCAN+rVV10", "starting_structure": "a measured one from the Crystallography Open Database"}, "values": {"refractive_index_at_long_wavelengths": 1.91, "electronic_permittivity": 3.64, "refractive_index_at_589_nm": 1.98, "refractive_index_at_589_nm_by_polarisation": {"at 10° from c": 1.96, "along b": 1.98, "nearly perpendicular to the bc plane": 1.99}, "birefringence_at_long_wavelengths": 0.032, "birefringence_at_589_nm": 0.024, "abbe_number": 17, "onset_of_direct_absorption_at_1_per_μm_eV": 3.91, "onset_above_band_gap_eV": 0.08, "onset_of_direct_absorption_at_10_per_μm_eV": 3.99, "direct_absorption_at_589_nm_per_μm": 0, "efficiency_of_an_ideal_solar_cell_0.5_μm_thick_by_direct_absorption_percent": 0.1}, "ground_state": {"method": "r²SCAN+rVV10", "program": "dft", "energy_above_hull_meV_per_atom": 0, "magnetic_order": "none"}, "notes_on_the_results": {"notes": ["Every transition is moved up by 1.18 eV, which makes the least direct gap 3.83 eV, as in HSE06. That is also its band gap.", "The transition across r²SCAN+rVV10's least direct gap, at the zone-boundary point k = (0, 1, 0), is forbidden or nearly so: its Kane energy 2|p|²/m is under 0.01 eV. No transition at that point up to 3.0 eV higher has a mean Kane energy of 1 eV.", "Some polarisation reaches 1 per μm at 3.88 eV, and at 4.10 eV all of them do, a spread of 0.22 eV. The first polarisation lies at 15° from c and the last perpendicular to the bc plane, 74° apart.", "Up to 11 eV, the mean ε₂, smoothed, has peaks of 4.6 at 4.6 eV, 4.1 at 7.9 eV and 3.0 at 10.0 eV.", "Local fields would lower the index and the absorption most for light polarised perpendicular to its chains. If p, d or f levels of Pa form a band edge, spin–orbit coupling mixes them, which can brighten a weak or forbidden transition, though not one that parity forbids, and can shrink the spread between polarisations. r²SCAN+rVV10 misplaces the f levels of Pa, so the transitions from or to them are unreliable.", "Spin–orbit coupling, which is left out, narrows the least direct gap by 0.22 eV, and may move the onsets by as much."]}, "run_times": {"this_property": ["HSE06 single point with band energies (12 atoms, 24 k-points, bands at 5 k-points): 2.1 min on 16 vCPUs (AMD EPYC).", "r²SCAN+rVV10 single point with independent-particle optics, 2 runs (12 atoms, 48 k-points): 50 s (1 k-point for the optics, 51 empty bands) and 7.5 min (88 empty bands) on 4 vCPUs (AMD EPYC).", "Together these used 67 vCPU-minutes."]}}